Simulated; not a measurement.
{"formula": "MgNiO2", "space_group": "P4/mmm", "property": "band gap and magnetic moments under pressure", "method": {"name": "r²SCAN+U (U = 2.4 eV on Ni), from cells of slightly less and more volume with the shape and atoms relaxed, at 0 K", "program": "dft", "known_error": "In our tests of r²SCAN on nine mostly stiff crystals without moments, the gap's dE/d ln V was on average 1.0 eV from the measured one and its dE/dP 7 meV per GPa, though a soft crystal's error per GPa can be many times that, and those tests say nothing of a magnet's slopes."}, "notes": ["The remaining notes are on the crystal's structure and ground state.", "In our tests on oxides of divalent Mn or Ni, the gap in r²SCAN with a U was mostly too narrow, by up to 1.8 eV.", "r²SCAN+U can choose the wrong magnetic order, or give one to a crystal that really has none."], "structure": {"cell": {"a": 2.963, "c": 4.182}, "sites": [["Mg", "1a", 0, 0, 0], ["Ni", "1d", 0.5, 0.5, 0.5], ["O", "1b", 0, 0, 0.5], ["O", "1c", 0.5, 0.5, 0]], "relaxed_in": "r²SCAN+U (U = 2.4 eV on Ni)", "starting_structure": "a calculated one from the Open Quantum Materials Database"}, "values": {"gap_slope_with_pressure_meV_per_GPa": 7.0, "gap_slope_with_log_volume_eV": -1.32, "least_direct_gap_slope_with_log_volume_eV": -1.4, "log_moment_slope_with_log_volume": 0.11, "hydrostatic_bulk_modulus_GPa": 189}, "ground_state": {"method": "r²SCAN+U", "program": "dft", "energy_above_hull_meV_per_atom": 0, "band_gap_eV": 3.58, "magnetic_order": "antiferromagnetic"}, "notes_on_the_results": {"notes": ["With 2% less and more volume (steps of 0.02 in ln V), and the shape and atoms relaxed, in the same magnetic order, the pressure changes by +3.95 and −3.63 GPa, which is a bulk modulus of 189 GPa. Each 1% of volume changes a by 0.33% and c by 0.33%.", "The r²SCAN+U gap changes by +25 meV when squeezed and by −28 meV when stretched, so dE/d ln V is −1.32 eV and dE/dP is 7.0 meV per GPa.", "The least direct gap changes by +27 meV when squeezed and by −29 meV when stretched, so its dE/d ln V is −1.40 eV and its dE/dP is 7.4 meV per GPa.", "The integral of the spin density's size, which is 0.46 μB per atom, changes by −0.22% when squeezed and by +0.22% when stretched, so d ln m/d ln V is 0.11."]}, "run_times": {"this_property": ["r²SCAN+U relaxation in a fixed cell, 6 runs (8 atoms, 540 k-points, spin-polarised, 1 step): 7 to 15 s each on 16 vCPUs (AMD EPYC), summing to 60 s.", "r²SCAN+U single point with band energies, 3 runs (8 atoms, 540 k-points, spin-polarised): from 15 s to 18 s (both of those: bands at 77 k-points) on 4 vCPUs (AMD EPYC), summing to 48 s.", "Together these used 19 vCPU-minutes."]}}